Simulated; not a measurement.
{"formula": "SiC", "space_group": "P4_2/mnm", "property": "effective masses", "method": {"name": "r²SCAN without spin–orbit coupling or phonons, as the bare bands' conductivity masses, averaged over each edge's carriers at 300 K", "program": "The DFT code and BoltzTraP2 26.3.1", "known_error": "In our tests against HSE06 with spin–orbit coupling, r²SCAN's mean masses were 8% off for the electrons of 12 semiconductors and 13% off for the holes of nine, which were mostly too light."}, "notes": ["A carrier's mass is the harmonic mean over directions.", "The distance to the next band is the least at one k-point, among the states within 0.1 eV of the edge.", "Coordinates of k are in the reciprocal axes of the conventional cell.", "The remaining notes are on the crystal's structure and ground state.", "The gap in r²SCAN is typically 20 to 30% too narrow, by our tests."], "caution": "The crystal's structure or ground state is in some doubt; see the notes after the results.", "values": {"electron_mass_mₑ": 0.37, "electron_masses_by_direction_mₑ": {"in the ab plane": 0.34, "along c": 0.45}, "electron_density_of_states_mass_mₑ": 0.58, "effective_density_of_conduction_states_at_300_K_per_cm3": 1.1e+19, "conduction_bottom_at": "near k = (0, 0, 0.33)", "distance_to_the_next_conduction_band_eV": 2.35, "hole_mass_mₑ": 0.62, "hole_masses_by_direction_mₑ": {"in the ab plane": 0.47, "along c": 1.8}, "hole_density_of_states_mass_mₑ": 1.8, "effective_density_of_valence_states_at_300_K_per_cm3": 6.1e+19, "valence_top_at": "near k = (0.07, 0.07, 0)", "distance_to_the_next_valence_band_eV": 0.0}, "measured": ["Measured on SiC (phase not stated): electron mass 0.6 m_e (mean value).", "Measured on SiC (6H, P63mc): electron mass 0.42 m_e (in the basal plane, 300 K, average perpendicular to c).", "Measured on SiC (4H, P63mc): electron mass 0.29 m_e (along c, axially averaged analysis, ODCR).", "Measured on SiC (alpha, wurtzite, P63mc): electron mass 0.6 m_e (300 K).", "Measured on SiC (4H, P63mc): electron mass 0.42 m_e (in the basal plane, 300 K, average perpendicular to c).", "Measured on SiC (6H, P63mc): electron mass 2 m_e (along c, M-L direction).", "Measured on SiC (phase not stated): electron mass 0.6 m_e.", "Measured on SiC (4H, P63mc): electron mass 0.42 m_e (in the basal plane, 298 K).", "Measured on SiC (4H, P63mc): hole mass 1 m_e (300 K).", "Measured on SiC (4H, P63mc): hole mass 0.66 m_e (in the basal plane).", "Measured on SiC (6H, P63mc): hole mass 1.85 m_e (along c).", "Measured on SiC (alpha, wurtzite, P63mc): hole mass 1 m_e (300 K).", "Measured on SiC (4H, P63mc): hole mass 0.66 m_e (in the basal plane, uppermost valence band, optically detected cyclotron resonance).", "Measured on SiC (phase not stated): hole mass 1 m_e.", "Measured on SiC (4H, P63mc): hole mass 1.75 m_e (along c, uppermost valence band, optically detected cyclotron resonance)."], "structure": {"cell": {"a": 5.289, "c": 3.077}, "sites": [["Si", "4f", 0.1753, 0.1753, 0], ["C", "4g", 0.185, 0.815, 0]], "relaxed_in": "r²SCAN", "starting_structure": "a calculated one from the Alexandria database"}, "ground_state": {"method": "r²SCAN", "program": "dft", "energy_above_hull_meV_per_atom": 84, "magnetic_order": "none"}, "notes_on_the_results": {"notes": ["The remaining notes are on the crystal's structure and ground state.", "The crystal lies 84 meV per atom above another structure of this formula, a measured one (COD 9010158) in space group P6_3mc."]}, "run_times": {"this_property": ["r²SCAN single point with band energies, 7 runs (8 atoms, 90 k-points): from 7 s (bands at 1 k-point) to 17 s (bands at 320 k-points) on 4 vCPUs (Intel Xeon), summing to 81 s.", "BoltzTraP2, band interpolation and Boltzmann transport (8 atoms, 4 bands, 685 irreducible k-points): 36 s on 4 vCPUs (AMD EPYC).", "Together these used 7.8 vCPU-minutes."]}}